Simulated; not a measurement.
{"formula": "K2TiO3", "space_group": "Cmcm", "property": "point defect", "of": {"defect": "K vacancy"}, "method": {"name": "HSE06 supercell at one k-point, with the atoms held where r²SCAN left them after a search in PBEsol, and corrected for its size", "program": "VASP 6.6.1, with our DFT code for the band gap and the permittivities, and pydefect 0.10.1 for the correction", "known_error": "This sort of defect wasn't checked systematically, but donors' levels deeper than 0.1 eV were 0.3 eV from measured ones on average, and anion vacancies' 0.5 eV; it binds localised holes less deeply than our study in r²SCAN, by up to 2 eV in the widest gaps."}, "notes": ["Charges from +1 to −1 were calculated, in a supercell of 72 atoms whose images lie 10.0 Å apart. There, at one mean-value k-point, away from Γ, VASP relaxed five defect structures with PBEsol, and then, with r²SCAN, the best at each charge that the defect held. A relaxation stops, often at its first step in the second functional, once it is predicted to gain under 4 meV more in the first or 8 meV in the second, and that gain is counted. One that runs out of steps may have up to 50 meV left. The size correction (after Kumagai and Oba) uses a static permittivity of 7 to 24 by axis.", "In such a compound of Ti, HSE06's gap may be too wide as well as too narrow, and the levels' depths err with it.", "The remaining notes are on the crystal's structure and ground state.", "In a wide-gap oxide of Ti, V, Nb, Ta, Mo or W, the gap in r²SCAN is typically 0 to 15% below the measured edge of absorption, by our tests."], "caution": "Some of these results are doubtful; see the notes after them.", "structure": {"cell": {"a": 10.029, "b": 6.955, "c": 5.446}, "sites": [["K", "8g", 0.1624, 0.1482, 0.25], ["Ti", "4c", 0, 0.5852, 0.25], ["O", "4c", 0, 0.8379, 0.25], ["O", "8e", 0.3737, 0, 0]], "relaxed_in": "r²SCAN", "starting_structure": "a calculated one from the Materials Project"}, "values": {"host_band_gap_eV": 5.19, "stable_charges": [0, -1], "further_charges_may_be_stable": true, "transition_levels": [{"charges": "0/-1", "above_valence_band_eV": null, "below_conduction_band_eV": null}]}, "ground_state": {"method": "r²SCAN", "program": "our DFT code", "energy_above_hull_meV_per_atom": 0, "magnetic_order": "none"}, "notes_on_the_results": {"notes": ["VASP then ran HSE06 on two of the defect's structures and on the perfect cell, with the atoms held. Those are the states that were stable in r²SCAN or might become so, and the hybrid hasn't tested any other charge. The valence-band top is the perfect cell's highest level, moved by r²SCAN's step from its k-point to the true top, and the gap of 5.2 eV is HSE06's by our DFT code.", "As the Fermi level rises through the gap, the defect's charge goes from 0 to −1. (0/−1) isn't settled: at a charge of 0, the study in r²SCAN, with self-interaction taken out, traps its hole, and the hybrid binds it less than that study does, and by under 0.6 eV if at all, on a structure from that study. It isn't known whether the defect can turn positive.", "Counting from the valence-band top, the study from r²SCAN's energies, in the same gap, has (0/−1) at 0.98 eV. That study's energy at a charge of 0 isn't plain r²SCAN's, whose self-interaction tends to spread a carrier. The trapped hole's energy is taken from its orbital, as calculated in the same structure without that carrier.", "At a charge of −1, its 7 nearest O (at first 2.70 to 3.17 Å away) move about 0.1 Å outwards, and its nearest K (at first 3.26 Å away) moves about 0.2 Å inwards.", "With self-interaction taken out, the study in r²SCAN traps a hole 0.98 eV from the valence-band top, at a charge of 0. Methods can differ by half an eV or more on such a carrier, even on one structure.", "These further numbers aren't settled. A state at a charge of 0 isn't counted, since a carrier is bound less than in r²SCAN with its self-interaction taken out. If it is counted, then by HSE06's own states, at 0 and −1, (0/−1) lies 0.54 eV above the valence-band top.", "No starting structure put a second hole into the first one's distortion, so a state with two may lie lower than any here, which would deepen its level or add one."]}, "run_times": {"this_property": ["Our DFT code, r²SCAN single point (12 atoms, 75 k-points): 8 s on 4 vCPUs (AMD EPYC).", "Our DFT code, HSE06 single point with band energies (12 atoms, 36 k-points, bands at 2 k-points): 36 s on 16 vCPUs (AMD EPYC).", "Our DFT code, r²SCAN single point with band energies (12 atoms, 90 k-points, bands at 4 k-points): 8 s on 4 vCPUs (AMD EPYC).", "Our DFT code, r²SCAN DFPT Γ-point phonons, permittivity and Born charges with their ground state (12 atoms, 75 k-points, further k-points of its own for the field's response): 27 s on 16 vCPUs (AMD EPYC).", "pydefect, finite-size charge corrections, 13 runs: 2 to 4 s each on 4 vCPUs, summing to 37 s.", "Its runs, timed or not, include those on the perfect crystal, and the semilocal search for the defect's structures."]}}